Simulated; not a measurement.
{"material": "amorphous Zn₆₈Ge₁₉In₁₃ oxide", "family": "amorphous oxide semiconductors", "design": {"base": "Zn", "second": "Ge", "second_percent": 19, "third": "In", "third_percent": 13, "fourth": null, "fourth_percent": 0}, "nominal_atomic_percent": {"Ge": 8.43, "In": 5.76, "O": 55.65, "Zn": 30.16}, "method": "The learned potential PET-MAD-S 1.6 cooled 6 melts of about 102 atoms (starting temperature 3000 to 3700 K) at 67 to 82 K/ps, with its pressure corrected to DFT's, to 45% of their starting temperature, and then to 300 K in a few ps. r²SCAN+rVV10 then relaxed each glass's atoms and volume at 0 K. Springs kept the hot anions from pairing. So fast a quench leaves more disorder than a real glass has, and the composition may really crystallise or unmix. VASP then calculated the cells in r²SCAN+rVV10 at one k-point, without spin. A cell counts as relaxed if no force is over 0.15 eV/Å. A learned potential proposes how the ions follow a strain or a field, and directions in which it slides are pinned. That can leave one cell's modulus a fifth too high. The moduli are Voigt's averages, an upper bound. Neighbours are counted within 1.32 times the cation's usual distance to its three nearest anions, and their means are over the cations. The mean bond length averages each kind of bond's median. The formation energy is from the elements' crystals and molecules, whose runs had their own cutoff and k-meshes, with no correction. The electrons' responses are plain r²SCAN's. ε∞ is from our DFT code, by perturbation theory on a 3×3×3 mesh, with the cells as VASP had relaxed them. The ions' part of κ is VASP's, with Born charges from a finite field at one k-point. The spectrum is VASP's, of independent electrons on a 3×3×3 mesh, with the empty bands raised by HSE06's shift. Tauc's line is fitted where α is 30,000 to 200,000 per cm, and no gap is given where it ends well below the cells' lowest transitions. The index is at 633 nm, from our DFT code's ε∞, with that spectrum's dispersion.", "check_against_measurements": {"summary": "Against measurements on dense films and bulk glasses of oxides and oxynitrides, this method's mean error, and its root-mean-square error in a change, were: density 1% low and 5% (45 cases); Young's modulus 18% low and 21% (29 cases); index 1% high and 3% (34 cases); dielectric constant κ 3% low and 37% (76 cases); Tauc gap 13% low and 23% (31 cases, and 1 with no value). Over amorphous materials of all sorts, they were 1% high and 2% for 50 bond lengths, and 1% high and 13% for 53 coordination numbers. No formation energy or thermal conductivity was compared. Those cases had ε∞ from VASP's finite field at one k-point, so the index and κ with our DFT code's ε∞ haven't been compared with measurements.", "properties": {"density": {"bar": "met", "least_change_taken_as_resolved": "12%"}, "Young's modulus": {"bar": "missed, with an error in a change of 21% (23% among films), against a bar of 11% and 64% for predicting no change", "least_change_taken_as_resolved": "26%"}, "refractive index": {"bar": "missed, with an error in a change of 4.1% among films, against a bar of 3.5% and 19% for predicting no change", "least_change_taken_as_resolved": "7%"}, "dielectric constant κ": {"bar": "missed, with an error in a change of 37% (45% among films), against a bar of 15% and 90% for predicting no change", "least_change_taken_as_resolved": "57%"}, "mean bond length": {"bar": "missed, with an error in a change of 2.7% among films, against a bar of 2% and 22% for predicting no change", "least_change_taken_as_resolved": "4%"}, "mean coordination number": {"bar": "missed, with an error in a change of 13% (15% among films), against a bar of 10% and 69% for predicting no change", "least_change_taken_as_resolved": "17%"}}}, "density_g_per_cm3": {"mean": 5.529, "standard_error": 0.019, "cells": 6}, "youngs_modulus_gpa": {"mean": 89.604, "standard_error": 3.361, "cells": 6}, "refractive_index": {"mean": 2.04, "standard_error": 0.004, "cells": 4}, "static_dielectric_constant": {"mean": 12.182, "standard_error": 0.174, "cells": 4}, "mean_coordination": {"mean": 4.393, "standard_error": 0.039, "cells": 6}, "mean_bond_length_angstrom": {"mean": 1.975, "standard_error": 0.002, "cells": 6}, "formation_energy_ev_per_atom": {"mean": -1.637, "standard_error": 0.004, "cells": 6}, "reuss_lower_bound_on_youngs_modulus_gpa": 83.873, "neighbours": {"Ge": {"O": {"number": 4.314, "median_distance_angstrom": 1.781}}, "In": {"O": {"number": 5.444, "median_distance_angstrom": 2.148}}, "O": {"Ge": {"number": 0.649, "median_distance_angstrom": 1.781}, "In": {"number": 0.578, "median_distance_angstrom": 2.148}, "Zn": {"number": 2.271, "median_distance_angstrom": 1.986}}, "Zn": {"O": {"number": 4.208, "median_distance_angstrom": 1.986}}}, "notes_on_the_results": {"remarks": ["HSE06's highest filled and lowest empty levels at Γ, which may be a defect's, lie 2.58, 2.56, 2.63, 2.54 eV apart in the cells. It puts the six levels on each side of the gap 1.27 eV further apart, on average, than r²SCAN does.", "No Tauc gap is given, since the fitted line ends below the cells' lowest transitions.", "The cells' own indices are 2.028, 2.042, 2.042, 2.048, and those cells' mean density is 5.509 g/cm³."]}, "run_times": ["r²SCAN response to a field in our DFT code, 4 runs (99 to 104 atoms): 26 to 34 s each on one H100."]}